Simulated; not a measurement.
{"formula": "La2CrAl3", "space_group": "R-3m", "property": "relaxed structure and formation energy", "method": {"name": "r²SCAN", "program": "dft", "known_error": "On magnetic metals in our tests, it missed measured formation enthalpies by 0.08 eV per atom and volumes by 2% on average. Its competing phases and elements may have used any of our builds. Put on one zero, their energies agreed within 0.13 meV per atom in nine of ten, but about one magnetic run in fifty ended in another state."}, "notes": ["A learned potential took the relaxation's first steps, and DFT finished it. No distortion of lower symmetry was looked for, except any that an order of spins or orbitals brings, so the crystal may be unstable against one.", "The hull is built from a list of measured and predicted phases of these elements, in the same method. Most of those were relaxed by a learned potential and then loosely by DFT, which in a few left the potential's cell as it was.", "In our tests the cohesive energies of 22 transition metals missed by 0.4 eV per atom on average, and a compound carries its elements' errors in proportion.", "The states at the Fermi level are averaged over about 0.1 eV.", "Our list of phases has no other structure of this formula, so none was compared.", "r²SCAN puts the magnetic metals Cr, Fe and Co too low in energy beside many of their compounds, so one that has been made can seem unstable, most of all where that element is among its competing phases. In our tests, the formation energies of CoSb, Co₂P, Zr₂Co, HfCo₂, FeGe, FeSi and Cr₃Si lay about 0.1 to 0.2 eV per atom above measured ones, but those of Pt's alloys with Cr or Fe (CrPt₃, FePt, FePt₃ and Fe₃Pt) lay about as far below.", "r²SCAN can give a metal moments that are too large, or that the real one lacks, and can choose the wrong order."], "values": {"formation_energy_eV_per_atom": -0.396, "energy_above_hull_meV_per_atom": 29, "cohesive_energy_eV_per_atom": 4.08, "band_gap_eV": 0.0, "states_at_fermi_level_per_eV_per_atom": 0.5, "unenhanced_sommerfeld_coefficient_mJ_per_K2_per_mol_of_atoms": 1.19, "density_g_per_cm3": 5.05, "volume_Å3_per_atom": 22.5, "magnetic_order": "antiferromagnetic", "kind_of_order_is_decided_in_this_method": true, "net_moment_μB_per_formula_unit": 0.0, "dimensions_of_bonding": 3, "is_polar": false, "nearest_neighbours_Å": {"Cr–Al": 2.84, "La–La": 3.31}, "neighbours": {"La": "4 La (1 at 3.31 and 3 at 3.60 Å), 9 Al (6 at 3.36 and 3 at 3.37 Å) and 3 Cr at 3.43 Å", "Cr": "6 Al at 2.84 Å and 6 La at 3.43 Å [icosahedron]", "Al": "2 Cr at 2.84 Å, 4 Al at 2.92 Å and 6 La (4 at 3.36 and 2 at 3.37 Å) [icosahedron]"}, "lowest_mixture_of_other_formulas": [{"formula": "LaAl2", "space_group": "Fd-3m", "share_of_atoms": 0.5, "formation_energy_eV_per_atom": -0.541, "structure_is_from": "the Materials Project"}, {"formula": "LaAl", "space_group": "Cmcm", "share_of_atoms": 0.333, "formation_energy_eV_per_atom": -0.466, "structure_is_from": "the Materials Project"}, {"formula": "Cr", "share_of_atoms": 0.167}], "energy_above_that_mixture_meV_per_atom": 29}, "structure": {"cell": {"a": 5.842, "c": 13.706}, "sites": [["La", "6c", 0, 0, 0.3793], ["Cr", "3a", 0, 0, 0], ["Al", "9d", 0.5, 0, 0.5]], "relaxed_in": "r²SCAN", "before_relaxation": {"source": "a guess, made by putting other elements into a structure that a learned potential had relaxed, and scaling its cell", "space_group": "R-3m", "cell": {"a": 5.798, "c": 13.819}, "sites": [["La", "6c", 0, 0, 0.3729], ["Cr", "3a", 0, 0, 0], ["Al", "9d", 0.5, 0, 0.5]]}}, "notes_on_the_results": {"notes": ["The formation energy is relative to double hcp La, antiferromagnetic bcc Cr and fcc Al."]}, "run_times": {"relaxation_and_ground_state": ["The learned potential PET-OMat, first guess at the structure, which DFT may not use (6 atoms): 12 s on 4 vCPUs (AMD EPYC).", "r²SCAN single point, 4 runs (spin-polarised): from 9 s (6 atoms, 4×4×4 k-mesh) to 20 s (6 atoms, 9×9×9 k-mesh) on 4 vCPUs (AMD EPYC), summing to 50 s.", "r²SCAN single point, 3 runs (12 atoms, spin-polarised): from 5 s (108 k-points, light settings) to 14 s (392 k-points) on 16 vCPUs (AMD EPYC), summing to 26 s.", "r²SCAN relaxation, 2 runs (spin-polarised): 8 s (6 atoms, 7×7×7 k-mesh, 5 steps) and 12 s (12 atoms, 196 k-points, 6 steps) on 16 vCPUs (AMD EPYC).", "r²SCAN single point with band energies (12 atoms, 392 k-points, bands at 98 k-points, spin-polarised): 21 s on 16 vCPUs (AMD EPYC).", "Together these used 22 vCPU-minutes."]}}